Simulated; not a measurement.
{"formula": "Ba", "space_group": "Im-3m", "property": "the elastic constants, and the bulk, shear and Young's moduli", "method": {"name": "small strains, starting from the crystal as relaxed in revPBE", "program": "our DFT code", "run_in": "revPBE", "as_run": ["Our DFT code strained the relaxed crystal, in revPBE."], "in_general": "The cell is strained slightly along each independent direction, its atoms are relaxed, and the elastic constants are read from the stresses, in the ground state's own method and magnetic order. The moduli are Hill's means for a dense polycrystal at 0 K. They say how a perfect crystal gives at first, and nothing of when it yields or breaks. Our DFT code, VASP or ABINIT gives the forces and stresses, and our own scripts fit the constants to them. Outside our DFT code they also relax the atoms, and they correct VASP's stress for its cutoff."}, "notes": ["Our DFT code strained the relaxed crystal, in revPBE."], "caution": "Some of these results are doubtful; see the notes after them.", "values": {"bulk_modulus_in_GPa": 8, "shear_modulus_in_GPa": 5, "Young's_modulus_in_GPa": 13}, "structure": {"cell": {"a": 5.118}, "sites": [["Ba", "2a", 0, 0, 0]], "relaxed_in": "revPBE", "starting_structure": "a measured one from the Crystallography Open Database"}, "notes_on_the_results": {"notes": ["Elastic constants in GPa (atoms relaxed under strains of about 2%): C₁₁ = 10.8, C₁₂ = 6.7, C₄₄ = 9.6.", "A polycrystal, by Hill's mean: bulk modulus 8.1 GPa, shear modulus 5.2 GPa, Young's modulus 12.9 GPa, Poisson's ratio 0.23. The crystal is so anisotropic that the mean is only a rough guide, since Reuss's and Voigt's bounds put the shear modulus between 3.9 and 6.6 GPa."]}, "run_times": {"this_calculation": ["Our DFT code, revPBE relaxation in a fixed cell for the elastic constants, 2 runs (1 atom, 19×19×19 k-mesh, 1 step): 8 s each on 4 vCPUs (AMD EPYC)."]}}